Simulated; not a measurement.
{"formula": "BaCa2MgSi2O8", "space_group": "P-3", "property": "surface energy and band edges", "of": {"face": "(0 1 -1 1)", "termination": "half a plane of BaCa2, with O at 0.13 Å beneath it as cut"}, "method": {"name": "r²SCAN on a slab, with HSE06 for the band edges that are marked so", "program": "dft", "known_error": "In our tests on ten faces, ionisation energies were on average 0.4 eV off in HSE06 and 0.8 in r²SCAN, and up to 1.1 and 1.7 too low (MgO), and seven faces' affinities 0.3 and 0.4 eV off on average, and up to 0.9 and 1.2; the surface energy is untested."}, "notes": ["The band edges are the crystal's own, and leave out the face's states in the gap.", "The cut leaves half of one plane on each side, and a face that ends in a whole plane can have very different values.", "The cut breaks 17.8 Ca–O (2.39 to 2.73 Å), 13.4 Ba–O (2.79 to 3.13 Å) and 4.5 Mg–O (2.07 Å) bonds per nm², for the two new faces together.", "The slab is bare and stoichiometric. A learned potential (PET-OMat) chose its cut and starting positions, from which r²SCAN relaxed it, with its middle held. A reconstruction may have been missed.", "The remaining notes are on the crystal's structure and ground state.", "The gap in r²SCAN is typically 20 to 30% too narrow, by our tests."], "caution": "Some of these results are doubtful; see the notes after them.", "values": {"surface_energy_J_per_m2": 1.13, "ionisation_energy_eV": 4.43, "electron_affinity_eV": -1.59, "ionisation_energy_hse06_eV": 5.14, "electron_affinity_hse06_eV": -1.79, "filled_surface_states_above_valence_top_eV": 0.25, "tensile_surface_stress_averaged_over_directions_N_per_m": 0.5, "outer_atoms_move_out_from_slab_middle_A": {"Ba": -0.29, "Ca": {"least": -0.35, "greatest": -0.23}}}, "structure": {"cell": {"a": 5.425, "c": 6.8}, "sites": [["Ba", "1a", 0, 0, 0], ["Ca", "2d", "1/3", "2/3", 0.3407], ["Mg", "1b", 0, 0, 0.5], ["Si", "2d", "1/3", "2/3", 0.7727], ["O", "2d", "1/3", "2/3", 0.0085], ["O", "6g", 0.1163, 0.3544, 0.6752]], "relaxed_in": "r²SCAN", "starting_structure": "a measured one from the Crystallography Open Database", "slab": {"atoms": 140, "thickness_A": 19.3, "surface_cell": {"a": 8.7, "b": 10.85, "gamma": 71.8}}}, "ground_state": {"method": "r²SCAN", "program": "dft", "energy_above_hull_meV_per_atom": 0, "magnetic_order": "none"}, "notes_on_the_results": {"notes": ["The slab's lowest empty level lies 2.1 eV below the crystal's conduction band. It isn't counted as a state of the face, since it is bound by under 0.7 eV, if at all, and so probably spreads into the vacuum.", "The gap is wider than any in our tests, so the band edges may be off by more than in those.", "The remaining notes are on the crystal's structure and ground state.", "Learned potentials relaxed some other structures of this formula and put them higher, and DFT didn't calculate them, so one may still be lower."]}, "run_times": {"this_property": ["The learned potential PET-OMat, first guess at the structure, which DFT may not use (14 atoms): 9 s on 4 vCPUs (AMD EPYC).", "The learned potential PET-OMat, screening and relaxations of candidate slabs, 3 runs (at most 128 atoms): from 2.7 min (1 face) to 7.5 min (12 faces) on 16 vCPUs, summing to 14 min.", "r²SCAN relaxation in a fixed cell, 6 runs (cell with vacuum): from 33 s (56 atoms, 6 k-points, 7 steps) to 96 s (140 atoms, 6 k-points, 7 steps) on 16 vCPUs (AMD EPYC), summing to 5.9 min.", "r²SCAN single point, 12 runs: from 8 s (28 atoms, 36 k-points) to 59 s (140 atoms, 6 k-points, cell with vacuum) on 16 vCPUs (AMD EPYC), summing to 5.4 min.", "r²SCAN single point with band energies, 3 runs (cell with vacuum): from 78 s (84 atoms, 12 k-points, bands at 22 k-points) to 2.4 min (140 atoms, 6 k-points, bands at 17 k-points) on 16 vCPUs (AMD EPYC), summing to 6.0 min.", "r²SCAN single point with band energies, 2 runs (14 atoms, bands at 1 k-point): 7 s (36 k-points) and 8 s (48 k-points) on 4 vCPUs (AMD EPYC).", "HSE06 single point with band energies (14 atoms, 36 k-points, bands at 1 k-point): 11 s on 16 vCPUs (AMD EPYC).", "HSE06 single point, 3 runs (cell with vacuum): from 85 s (56 atoms, 6 k-points) to 2.0 min (84 atoms, 4 k-points) on 16 vCPUs (AMD EPYC), summing to 4.9 min.", "Together these used 9.7 vCPU-hours.", "These runs were for 3 cuts of its faces together."]}}